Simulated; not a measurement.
{"formula": "CeFe2Al10", "space_group": "Cmcm", "property": "surface energy and work function", "of": {"face": "(1 1 0)", "terminations": ["2 Al, with Al at 0.22 Å beneath it as cut", "3 Al, with 2 Al at 0.43 Å beneath it as cut"]}, "method": {"name": "r²SCAN on a slab", "program": "dft", "known_error": "In our r²SCAN tests on four faces of Fe and Ni, work functions were 0.25 to 1.0 eV too low, and Fe's mean surface energy matched measurement; other magnets' are untested."}, "notes": ["The slab was started in the crystal's magnetic order, and no other was tried at the face.", "Its f electrons can settle in other orbitals than the crystal's, which isn't checked directly. In our tests that moved a metal's surface energy by about 0.1 J/m², and made an oxide's far too high.", "The surface stress is rough: in our test on one face of a metal, it went from 0.8 to 1.9 N/m with the mesh and the thickness.", "The moments are sizes, for each element's outermost atoms, however deep those lie. Each is within a sphere whose radius is about 0.4 of its atom's shortest bond, so a change in that bond at the face changes the value by that alone.", "The cut breaks 34.7 Al–Al (2.57 to 3.03 Å), 9.9 Fe–Al (2.54 to 2.62 Å), 8.3 Ce–Al (3.13 to 3.59 Å) and 3.3 Ce–Fe (3.41 to 3.42 Å) bonds per nm², for the two new faces together.", "The slab's two sides differ, so its energy and stress are their means, and any pair of numbers is in the order of the terminations.", "The slab is bare and stoichiometric. A learned potential (PET-OMat) chose its cut and starting positions, from which r²SCAN relaxed it, with its middle held. A reconstruction may have been missed, and no other thickness was tried.", "The remaining notes are on the crystal's structure and ground state.", "r²SCAN leaves the 4f electron of trivalent Ce at the Fermi level, which can make an insulator a metal. A partly filled 4f shell has several states in r²SCAN, and a calculation can end in one that is up to 0.1 eV per atom above the lowest.", "r²SCAN can give a metal moments that are too large, or that the real one lacks, and can choose the wrong order."], "values": {"mean_surface_energy_J_per_m2": 1.5, "work_function_eV": [4.37, 3.94], "mean_tensile_surface_stress_averaged_over_directions_N_per_m": 1.5, "outer_atoms_move_out_from_slab_middle_A": [{"Al": -0.04}, {"Al": -0.04}], "moment_within_spheres_of_topmost_atoms_μB": [{"Fe": 2.15, "Ce": 0.65}, {"Fe": 2.02, "Ce": 0.98}], "their_moment_within_spheres_in_the_crystal_μB": [{"Fe": 1.23, "Ce": 0.61}, {"Fe": 1.23, "Ce": 0.61}]}, "structure": {"cell": {"a": 8.914, "b": 10.153, "c": 8.966}, "sites": [["Ce", "4c", 0, 0.1228, 0.25], ["Fe", "8d", 0.25, 0.25, 0], ["Al", "8e", 0.2278, 0, 0], ["Al", "8f", 0, 0.1624, 0.5987], ["Al", "8f", 0, 0.3769, 0.0532], ["Al", "8g", 0.1489, 0.6276, 0.25], ["Al", "8g", 0.2301, 0.3608, 0.25]], "relaxed_in": "r²SCAN", "starting_structure": "a calculated one from the Materials Project", "slab": {"atoms": 104, "thickness_A": 13.4, "surface_cell": {"a": 8.97, "b": 13.51, "gamma": 90.0}}}, "ground_state": {"method": "r²SCAN", "program": "dft", "energy_above_hull_meV_per_atom": 0, "magnetic_order": "antiferromagnetic"}, "notes_on_the_results": {"notes": ["Another cut of this face gives 1.53 J/m², as the mean of its two sides."]}, "run_times": {"this_property": ["The learned potential PET-OMat, first guess at the structure, which DFT may not use (52 atoms): 11 s on 4 vCPUs (AMD EPYC).", "The learned potential PET-OMat, screening and relaxations of candidate slabs, 8 runs: from 8 s (at most 96 atoms) to 7.9 min (at most 200 atoms, 9 faces) on 16 vCPUs, summing to 14 min.", "r²SCAN relaxation in a fixed cell (104 atoms, 20 k-points, spin-polarised, cell with vacuum, 5 steps): 17 s on one H100 GPU.", "r²SCAN relaxation in a fixed cell, 5 runs (104 atoms, spin-polarised, cell with vacuum): from 7.2 min (15 k-points, 6 steps) to 16 min (15 k-points, 7 steps) on 16 vCPUs (AMD EPYC), summing to 50 min.", "r²SCAN single point, 9 runs (spin-polarised): from 4.5 min (52 atoms, 336 k-points) to 34 min (104 atoms, 42 k-points, cell with vacuum) on 16 vCPUs, summing to 1.7 h.", "Together these used 44 vCPU-hours and 17 s of an H100.", "These runs were for 6 cuts of its faces together."]}}